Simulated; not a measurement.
{"formula": "BiTeSe", "space_group": "C2/m", "property": "spin–orbit splittings at the band edges", "method": {"name": "r²SCAN with spin–orbit coupling", "program": "dft", "known_error": "In our tests on 11 semiconductors with no atom heavier than tellurium, r²SCAN's split-off energies were typically 5% under the measured ones (in Carrier and Wei, arXiv:cond-mat/0403409), while its gaps are usually too narrow, and its spin splittings have had only one test against measurement (Sakano et al., arXiv:1205.3005)."}, "notes": ["The bands, and so the gap, were made self-consistent with spin–orbit coupling, with no atom moved.", "The crystal has an inversion, which with time reversal keeps every level twofold, so no band's spins are split.", "Coordinates of k are in the reciprocal axes of the conventional cell.", "The remaining notes are on the crystal's structure and ground state.", "The ground state's two gaps alone don't show whether spin–orbit coupling has inverted the bands.", "Without spin–orbit coupling, the gap in r²SCAN+rVV10 of a compound of Pb, Bi or Po can be far wider than the real one, as it is in PbTe and Bi₂Te₃.", "With spin–orbit coupling a gap in r²SCAN+rVV10 is usually too narrow, unless the bands are inverted, so it needn't be nearer the real one than the gap without."], "caution": "Some of these results are doubtful; see the notes after them.", "values": {"r²SCAN_gap_without_the_coupling_eV": 0.32, "r²SCAN_gap_with_the_coupling_eV": 0.06, "valence_top_at": "near k = (0.88, 0, −0.41)", "conduction_bottom_at": "near k = (0.92, 0, −0.42)", "valence_spin_splitting_meV": 0, "valence_spin_splitting_coefficient_α_eV_Å": 0, "conduction_spin_splitting_meV": 0, "conduction_spin_splitting_coefficient_α_eV_Å": 0}, "structure": {"cell": {"a": 11.314, "b": 4.32, "c": 9.125, "beta": 123.33}, "sites": [["Bi", "4i", 0.2113, 0, 0.1636], ["Te", "4i", 0.1356, 0, 0.5383], ["Se", "4i", 0.4224, 0, 0.111]], "relaxed_in": "r²SCAN+rVV10", "starting_structure": "a calculated one from the Alexandria database"}, "ground_state": {"method": "r²SCAN+rVV10", "program": "dft", "energy_above_hull_meV_per_atom": 43, "magnetic_order": "none"}, "notes_on_the_results": {"notes": ["In so narrow a gap the coupling may have inverted the bands, which this calculation doesn't check.", "Without the coupling, neither edge is a threefold level that lies clear of the other bands, so no split-off energy is given."]}, "run_times": {"this_property": ["r²SCAN single point, 2 runs (6 atoms): 9 s (48 k-points) and 15 s (240 k-points) on 4 vCPUs (AMD EPYC).", "r²SCAN single point with band energies (6 atoms, 144 k-points, bands at 182 k-points): 11 s on 16 vCPUs (AMD EPYC).", "r²SCAN single point with band energies, 3 runs (6 atoms, 144 k-points): from 10 s (bands at 22 k-points) to 15 s (bands at 51 k-points) on 4 vCPUs (AMD EPYC), summing to 40 s.", "r²SCAN+SOC single point with band energies (6 atoms, 80 k-points, with a search for the band edges over many further k-points): 14 s on 16 vCPUs (AMD EPYC).", "Together these used 11 vCPU-minutes."]}}